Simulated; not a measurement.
{"formula": "CsK2CrF6", "space_group": "P2_1/c", "property": "refractive index and optical absorption", "method": {"name": "r²SCAN+U by independent particles, moved to HSE06's gap, without excitons, local fields, phonons or spin–orbit coupling", "program": "dft", "known_error": "We have no test on magnets, and in our tests on 54 other crystals with direct gaps over 1.2 eV, it missed the refractive index measured below the gap by 3% on average."}, "notes": ["In a magnet one shift for all transitions is crude, and those within an ion's own shell, which colour many such crystals, are missing.", "The onsets share the error of HSE06's gap. In our tests on 44 magnetic insulators of 3d metals, HSE06 missed the measured gap, mostly an edge of absorption, by 0.7 eV on average, and was usually too wide.", "The remaining notes are on the crystal's structure and ground state.", "In our tests on five chlorides and bromides, the gap in r²SCAN with a U was up to 1.5 eV too narrow. We have tested no fluoride, whose gap may be several eV too narrow.", "r²SCAN+U can choose the wrong magnetic order, or give one to a crystal that really has none."], "caution": "Some of these results are doubtful; see the notes after them.", "structure": {"cell": {"a": 6.171, "b": 6.755, "c": 10.556, "beta": 124.49}, "sites": [["Cs", "2a", 0, 0, 0], ["K", "4e", 0.2199, 0.025, 0.7277], ["Cr", "2d", 0.5, 0, 0.5], ["F", "4e", 0.2213, 0.1483, 0.4841], ["F", "4e", 0.2462, 0.7041, 0.8761], ["F", "4e", 0.4376, 0.1271, 0.3188]], "relaxed_in": "r²SCAN+U (U = 1 eV on Cr)", "starting_structure": "a calculated one from the Alexandria database"}, "values": {"refractive_index_at_long_wavelengths": 1.45, "electronic_permittivity": 2.12, "refractive_index_at_589_nm": 1.46, "birefringence_at_long_wavelengths": 0.006, "birefringence_at_589_nm": 0.006, "abbe_number": 82, "onset_of_direct_absorption_at_1_per_μm_eV": 8.39, "onset_above_band_gap_eV": 2.4, "onset_of_direct_absorption_at_10_per_μm_eV": 8.62, "direct_absorption_at_589_nm_per_μm": 0, "efficiency_of_an_ideal_solar_cell_0.5_μm_thick_by_direct_absorption_percent": 0.0}, "ground_state": {"method": "r²SCAN+U", "program": "dft", "energy_above_hull_meV_per_atom": 48, "magnetic_order": "ferromagnetic", "kind_of_order_is_decided_in_this_method": false}, "notes_on_the_results": {"notes": ["Every transition is moved up by 1.76 eV, which makes the least direct gap 6.01 eV, as in HSE06. The band gap in HSE06 is 5.99 eV, and without phonons nothing is absorbed between the two.", "The transition across r²SCAN+U's least direct gap, at Γ, is forbidden or nearly so: its Kane energy 2|p|²/m is under 0.01 eV. The first transition at that point whose mean Kane energy is 1 eV or more lies 2.66 eV higher.", "Direct absorption that is under 1 per μm, but can still matter in a thick piece, begins at the least direct gap of 6.01 eV.", "Some polarisation reaches 1 per μm at 6.06 eV, but from 6.11 to 8.36 eV none does, and only at 8.44 eV do they all. The first polarisation lies nearly perpendicular to the ab plane and the last nearly perpendicular to the ab plane, 14° apart. In between, the strongest absorption falls back to 0.00 per μm, at 6.40 eV.", "Up to 13 eV, the mean ε₂, smoothed by 0.1 eV, has peaks of 1.5 at 8.8 eV, 3.2 at 9.9 eV and 1.9 at 11.2 eV.", "A weaker band lies below the main absorption, and the onset at 1 per μm may be either's.", "The remaining notes are on the crystal's structure and ground state.", "The magnetic order is undecided, since the lowest states are too close to rank with confidence."]}, "run_times": {"this_property": ["HSE06 single point with band energies (20 atoms, 18 k-points, bands at 8 k-points, spin-polarised): 19 s on 16 vCPUs (AMD EPYC).", "r²SCAN+U single point with independent-particle optics (20 atoms, 120 k-points, 168 bands, k·p interpolation between the k-points, spin-polarised): 1.9 min on 16 vCPUs (Intel Xeon).", "r²SCAN+U single point with independent-particle optics (20 atoms, 120 k-points, 1 k-point for the optics, 49 empty bands, spin-polarised): 65 s on 16 vCPUs (Intel Xeon).", "Together these used 53 vCPU-minutes."]}}